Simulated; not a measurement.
{"formula": "Bi14Mo5O36", "space_group": "C2", "property": "Seebeck coefficient against doping and temperature", "of": {"carriers": "electrons"}, "method": {"name": "Boltzmann equation at a constant relaxation time, on HSE06's bands without spin–orbit coupling, as our own script fitted them to its levels and r²SCAN's", "program": "The DFT code and BoltzTraP2 26.3.1", "known_error": "In our only tests with gaps over 1 eV in r²SCAN, on three oxides and TiCoSb, whose gaps reach 2.2 eV, it fell short of all 14 measured coefficients, typically by a third. Those tests were with spin–orbit coupling. Our checks add no k-points between the lines that a note describes, so a value can occasionally be off by several times what they show, above all where many bands cross near an edge, as in a supercell."}, "notes": ["Each mass is that of one parabolic band with as many electrons and the same conductivity or Seebeck coefficient.", "The values without an axis are for grains of all orientations side by side. In so low a symmetry the axes are the conductivity's principal ones, which are found anew at each doping and temperature.", "While one sign of carrier conducts, the coefficient depends on how the relaxation time changes with energy, and not on its length. The second set of values has scattering in proportion to the density of states, which in doped crystals missed measurements by more, nearly always falling short, and sometimes had the wrong sign.", "The highest power factor is sought among the dopings of 10¹⁷ to 10²¹ per cm³ that give the coefficient the carriers' own sign, and leave the Fermi level within 0.5 eV of the gap.", "Doping only moves the Fermi level in the static crystal's bands, which is crude at 10²¹ per cm³. Phonon drag and polarons are left out, and whether the crystal can be so doped or so heated isn't calculated."], "caution": "Some of these results are doubtful; see the notes after them.", "values": {"net_doping_per_cm3": [1e+18, 1e+19, 1e+20, 1e+21], "seebeck_coefficient_microvolt_per_K": {"300 K": [-611, -413, -220, -57], "600 K": [-686, -488, -290, -93], "900 K": [-717, -518, -320, -117]}, "seebeck_coefficient_with_scattering_by_density_of_states_microvolt_per_K": {"300 K": [-561, -364, -170, -1], "600 K": [-650, -451, -254, -63], "900 K": [-692, -494, -296, -100]}, "seebeck_coefficient_by_axis_microvolt_per_K": {"best conducting": {"300 K": [-613, -415, -221, -66], "600 K": [-689, -491, -293, -98], "900 K": [-719, -521, -322, -120]}, "second": {"300 K": [-614, -416, -225, -60], "600 K": [-692, -494, -296, -99], "900 K": [-721, -522, -324, -121]}, "third": {"300 K": [-603, -405, -210, null], "600 K": [null, null, null, null], "900 K": [null, null, null, null]}}, "conductivity_over_relaxation_time_1e18_per_ohm_m_s": {"300 K": [0.0073, 0.072, 0.66, 3.3], "600 K": [0.0032, 0.032, 0.31, 2.1], "900 K": [0.0021, 0.02, 0.2, 1.5]}, "conductivity_over_relaxation_time_by_axis_1e18_per_ohm_m_s": {"best conducting": {"300 K": [0.0086, 0.085, 0.78, 3.9], "600 K": [0.0039, 0.039, 0.37, 2.5], "900 K": [0.0025, 0.025, 0.24, 1.8]}, "second": {"300 K": [0.008, 0.079, 0.72, 3.9], "600 K": [0.0037, 0.037, 0.35, 2.5], "900 K": [0.0024, 0.024, 0.23, 1.8]}, "third": {"300 K": [0.0052, 0.052, 0.46, null], "600 K": [null, null, null, null], "900 K": [null, null, null, null]}}, "fermi_level_above_the_conduction_band_bottom_eV": {"300 K": [-0.13, -0.07, -0.01, 0.07], "600 K": [-0.33, -0.21, -0.09, 0.04], "900 K": [-0.55, -0.37, -0.19, 0.01]}, "conductivity_mass_in_electron_masses": {"300 K": [3.9, 3.9, 4.3, 8.6], "600 K": [8.7, 8.7, 9.1, 14], "900 K": [14, 14, 14, 19]}, "seebeck_mass_in_electron_masses": {"300 K": [2.5, 2.5, 2.5, 1.9], "600 K": [2.2, 2.2, 2.2, 1.7], "900 K": [1.9, 1.9, 1.8, 1.5]}, "highest_power_factor_over_relaxation_time_1e10_W_per_m_K2_s": {"300 K": 3.3, "600 K": 3.2, "900 K": 2.9}, "doping_at_that_power_factor_per_cm3": {"300 K": 2e+20, "600 K": 3e+20, "900 K": 4e+20}, "seebeck_coefficient_at_that_power_factor_microvolt_per_K": {"300 K": -183, "600 K": -199, "900 K": -199}, "gap_of_these_bands_eV": 3.63}, "structure": {"cell": {"a": 34.482, "b": 5.665, "c": 8.664, "beta": 99.48}, "sites": [["Bi", "4c", 0.0263, 0, 0.327], ["Bi", "4c", 0.0518, 0.5, 0.6067], ["Bi", "4c", 0.1049, 0.4772, 0.2676], ["Bi", "4c", 0.1301, 0.9735, 0.557], ["Bi", "4c", 0.1805, 0.0077, 0.2252], ["Bi", "4c", 0.2101, 0.5616, 0.5322], ["Bi", "4c", 0.2414, 0.0032, 0.8111], ["Mo", "2a", 0, 0.4906, 0], ["Mo", "4c", 0.0813, 0.9862, 0.94], ["Mo", "4c", 0.1611, 0.5157, 0.9007], ["O", "2b", 0, 0.2136, 0.5], ["O", "2b", 0, 0.7106, 0.5], ["O", "4c", 0.0137, 0.3199, 0.8451], ["O", "4c", 0.0393, 0.6707, 0.0896], ["O", "4c", 0.0451, 0.8552, 0.7942], ["O", "4c", 0.0683, 0.1389, 0.1049], ["O", "4c", 0.0733, 0.2666, 0.4287], ["O", "4c", 0.0764, 0.7555, 0.4466], ["O", "4c", 0.1052, 0.1895, 0.8351], ["O", "4c", 0.1181, 0.7768, 0.0165], ["O", "4c", 0.1282, 0.6139, 0.7291], ["O", "4c", 0.1497, 0.2128, 0.3777], ["O", "4c", 0.1525, 0.7272, 0.3924], ["O", "4c", 0.1559, 0.3711, 0.0839], ["O", "4c", 0.1918, 0.3157, 0.819], ["O", "4c", 0.195, 0.7467, 0.9577], ["O", "4c", 0.198, 0.9095, 0.6251], ["O", "4c", 0.2317, 0.7313, 0.3422], ["O", "4c", 0.2329, 0.2142, 0.3064]], "relaxed_in": "r²SCAN", "starting_structure": "a calculated one from the Materials Project"}, "ground_state": {"method": "r²SCAN", "program": "dft", "energy_above_hull_meV_per_atom": 1, "magnetic_order": "none"}, "notes_on_the_results": {"notes": ["The bands are r²SCAN's, corrected by a fit to HSE06's own levels at 23 k-points. Near the edges the fit misses a point that is left out of it by about 3 meV, on average.", "The bands have a gap of 3.63 eV, against a gap of 2.86 eV in r²SCAN.", "These bands leave out spin–orbit coupling, which in so large a cell could need more than the 108 GiB of memory that we gave a run. It would change the coefficient wherever it splits or moves a band's edge. In the DFT code's r²SCAN, the bands have a gap of 2.75 eV with it, and a gap of 2.85 eV without.", "The sums count the calculated bands' states within 1.2 eV of the band edges, with BoltzTraP2's limit on the Fermi function's argument (fd._FD_XMAX) set to 60. For the second set, our script finds the mean squared velocity at each energy in bins of 0.005 meV, on up to eight randomly shifted k-meshes.", "BoltzTraP2 interpolated the bands from 211 k-points that symmetry leaves distinct, and misses further points near the edges by about 2 meV. The crystal's lattice planes lie up to 17.0 Å apart, so each k-point near a band edge was put on a line of 16 across the zone, at right angles to those planes. As a check, the sums were repeated with lines of half as many, and with a Fourier series that is smoother from one line to the next, each time with other random shifts. That changes the given tables of Seebeck coefficients and conductivities by 4% or less, with a coefficient's size taken as at least 86 μV/K and at most 500. Any that it changes by over 5%, or doesn't give, is null, as is an axis's coefficient wherever its conductivity is. So is any mass or power factor that rests on one, or itself changes by over 10%, or whose best doping isn't settled.", "The remaining notes are on the crystal's structure and ground state.", "Without spin–orbit coupling, a wide gap in r²SCAN of an oxide of Bi is typically within about 10% of the measured edge of absorption."]}, "run_times": {"this_property": ["r²SCAN single point with band energies, 4 runs (55 atoms, 15 k-points): from 19 s (bands at 4 k-points) to 56 s (bands at 36 k-points) on 16 vCPUs (AMD EPYC), summing to 2.3 min.", "Gaussian-process model of a hybrid's correction to the bands, 3 runs: 1 to 2 s each on 4 vCPUs (AMD EPYC), summing to 4 s.", "HSE06 single point with band energies, 4 runs (55 atoms, 6 k-points, light settings): from 34 s (bands at 1 k-point) to 68 s (bands at 6 k-points) on 32 vCPUs (AMD EPYC), summing to 3.7 min.", "r²SCAN single point with band energies, 3 runs (55 atoms, 15 k-points): from 2.5 min (bands at 62 k-points) to 8.1 min (bands at 63 k-points) on 16 vCPUs (Intel Xeon), summing to 14 min.", "BoltzTraP2, band interpolation and Boltzmann transport, 3 runs (55 atoms, 35 bands): from 25 s (109 irreducible k-points) to 37 s (211 irreducible k-points) on 4 vCPUs (AMD EPYC), summing to 97 s.", "Together these used 6.4 vCPU-hours."]}}